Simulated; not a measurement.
{"property": "formation energy and charge levels of a defect in a 2D semiconductor or insulator", "host": "monolayer PdS₂ (pentagonal)", "formula": "PdS2", "defect": "an adatom of N", "symbol": "N_ad", "series": ["Adatoms on monolayer PdS₂, with what is put in changing", "Monolayers with N as an adatom, with the host changing"], "method": "Plane-wave PAW DFT in our DFT code, on a free-standing monolayer that repeats only in its plane, with no symmetry and no vibrations. r²SCAN+rVV10 made 117 rough relaxations in a cell of 48 sites at one k-point, from different sites, remade bonds, random moves and net spins, and from the lowest neutral shapes among 120 relaxations in a learned potential. The search had no starts from the learned potential PET-MAD. In 3,051 other cases its starts gave a neutral form over 0.1 eV (4% of a typical gap) below the other first starts' in 1.0%, and such a form of another defect in 2.4%. That test covered only neutral states. r²SCAN+rVV10 relaxed the lowest few at each charge in the main cell of 72 sites at Γ, and HSE06, which has no dispersion here, relaxed the lowest few of those, and each charge's shape at the next. r²SCAN+rVV10 also tried HSE06's lowest. rev-vdW-DF2 relaxed only r²SCAN+rVV10's lowest, or failing that HSE06's. Each of these three functionals has its own lattice, which is held. Forces were brought under 0.025 eV/Å. The charges from −2 to +2 were tried. The screened hybrid is a single point on HSE06's structure. It is r²SCAN with a share of exact exchange that follows the sheet's calculated screening, from 7% at short range to 100% at long range. Spin–orbit coupling is only in the values that name it, which are single points with any moment along the normal. Each listed charge's lowest state in the main cell was tested by our DFT code's search for lower electronic states. A charged cell is corrected to a lone defect by our own form of the dielectric-slab correction (after Komsa and others, Phys. Rev. X 4, 031044), with r²SCAN+rVV10's static polarisabilities and the far atoms' potentials.", "lab_check_and_known_error": "This kind missed its lab check for levels, sites and ionisation energies, and passed it for the type of doping. The levels were measured by tunnelling in Mo and W dichalcogenides on substrates, while these sheets are free, and are themselves uncertain by 0.1 to 0.35 eV. With spin–orbit shifts added, HSE06's one-electron levels missed 21 measured depths by 0.30 eV on average (14% of the gap, against a mark of 10%), mostly by being shallower, and ordered 87% of clearly different pairs rightly. Its charge transition levels missed 12 by 0.29 eV (15%), the screened hybrid's by 0.27 (14%), and both ordered only 55% rightly. HSE06 had the measured type of doping in 24 of 26 cases, and the site, shape or spin in 10 of 14, some of them measured on thicker crystals, and two hosts' ionisation energies missed by 3% on average. Before doubtful measurements were set aside those were 25 of 29, 10 of 15 and, for three hosts, 6%. No formation energy was checked against a measurement. In r²SCAN+rVV10, and mostly in Mo and W dichalcogenides, a cell about twice as large moved formation energies and levels by 0.02 eV on average (under 1% of the mean energy or gap), though a shallow carrier's can move by 0.2. In that functional VASP repeated 49 formation energies to 0.02 eV on average (0.7% of their mean size), and 99 levels to under 0.01 eV (0.3% of the gap). In 59 cases from across this kind, a search with three times the starts found an HSE06 state that was over 0.1 eV lower (4% of a typical gap) at 10 of 195 charges, by up to 0.85 eV, though at none in a Mo or W dichalcogenide.", "definitions": "A defect counts as named while its guests stay near their sites and no other atom leaves its own by most of a bond. Other defects of the same atoms, such as swaps, weren't searched in full. Charge transition levels are thermodynamic, between the lowest shapes and spins found at each charge, and include the weakly screened energy of charging a sheet in vacuum. Of the band gaps, only the screened hybrid's and G₀W₀'s have that energy too, so a level just beyond another method's edge (a negative depth) can be inside a free sheet's gap. The screened hybrid's depths can be a few tenths of an eV too large, as its gap is mostly wider than G₀W₀'s and lacks spin–orbit coupling. A substrate or a dielectric would narrow the gap, and make donors and acceptors shallower. A carrier spreads over the cell if its mean weight on the outer half of the atoms is over 60% of that on all. A charge that is only such a carrier isn't counted, and a method that doesn't hold a charge has no value for its levels. A defect that is positive at mid-gap acts as a donor, and one that is negative as an acceptor, while a neutral one may still be a deep trap. There two charges are given where a level lies within 0.1 eV, and a neutral defect's spread carrier counts as given up. The screening length is 2π times the in-plane polarisability. One-electron levels are Kohn–Sham eigenvalues above that method's valence band, aligned by the far atoms with no charge correction. They're among the ten bands on either side of the last filled one, less those that spread over the cell. Without spin or spin–orbit coupling each holds two electrons. HSE06's solid reservoirs have r²SCAN+rVV10's cells, which are scaled to its own minimum unless they hold layers, chains or molecules. In a limit that is rich in one of the host's elements, the monolayer sets the other's, and no further compound is considered. A method in which the monolayer is unstable against its elements has no such limits. Heights count from the bent sheet, and nearest atoms are in Å from the defect's middle, with z along the normal. Moments are Hirshfeld's. A small v is a vacancy.", "notes": ["HSE06 suits metals poorly, so its formation energies that rest on metallic Pd are less sure, though the levels don't rest on that. In HSE06, r²SCAN+rVV10 and rev-vdW-DF2 that metal has a cohesion of about 3.0, 4.4 and 4.0 eV an atom.", "N_ad(-1) bends or strains the whole cell, so its energy depends on the cell's size.", "At the charge +2, r²SCAN+rVV10 didn't hold a further hole at the defect.", "At the charge -2, r²SCAN+rVV10 didn't hold a further electron at the defect."], "host_values": {"lattice_constants_Å": {"HSE06": [5.427, 5.524], "r²SCAN+rVV10": [5.407, 5.526], "rev-vdW-DF2": [5.435, 5.551]}, "bonds_in_HSE06_Å": {"S–S": [2.08], "Pd–S": [2.31, 2.32]}, "band_gap_eV": {"HSE06": 2.19, "screened hybrid": 2.76, "r²SCAN+rVV10": 1.44, "rev-vdW-DF2": 1.3, "r²SCAN+rVV10 with spin–orbit coupling": 1.41, "G₀W₀ from r²SCAN, on HSE06's structure": 2.49}, "valence_band_from_the_vacuum_eV": {"HSE06": -6.2, "screened hybrid": -6.53, "r²SCAN+rVV10": -5.75, "rev-vdW-DF2": -5.78, "r²SCAN+rVV10 with spin–orbit coupling": -5.75}, "static_screening_length_in_r²SCAN+rVV10_Å": 24.8, "formation_energy_eV_per_formula_unit": {"HSE06": -1.29, "r²SCAN+rVV10": -0.65, "rev-vdW-DF2": -0.58}}, "states": [{"charge": 1, "method": "HSE06", "net_spin_μB": 0, "structure": "One S lies 1.15 Å outwards and 0.67 Å sideways from a site of S, with 1 N at 1.63 Å and 1 Pd at 2.33 Å. From it, that site's other neighbours are 1 S at 2.93 Å and 1 Pd at 3.28 Å. One N lies 0.22 Å inwards and 0.18 Å sideways from a site of S, with 2 S at 1.63 and 1.72 Å and 2 Pd at 2.15 and 2.43 Å.", "Bader_charges_e": ["S +0.59", "N -1.20"], "charge_correction_eV": 0.73, "nearest_atoms": ["S -0.39 -0.18 -1.89", "N 0.39 0.18 -0.51", "S 1.26 -1.02 0.37", "Pd 0.81 2.22 -0.01", "Pd -1.91 -0.51 -0.16", "S -1.44 -2.70 -0.83", "S -1.34 2.87 -0.66", "Pd 3.49 -0.44 -0.05", "S 2.97 1.69 0.63", "S -2.48 1.66 0.56", "Pd 0.73 -3.20 -0.20"], "next_states_found": [{"higher_by_eV": {"HSE06": 0.18}, "net_spin_μB": 0, "structure": "One N lies 0.55 Å beyond the sheet's outer plane of atoms, with 1 S at 1.52 Å and 2 Pd at 1.99 and 2.47 Å. Of the host's atoms, these have drawn apart: Pd–S from 2.32 to 3.17 Å. The sheet bends by 0.2 Å across the cell."}]}, {"charge": 0, "method": "HSE06", "net_spin_μB": 1, "structure": "One S lies 1.07 Å outwards and 0.65 Å sideways from a site of S, with 1 N at 1.65 Å and 1 Pd at 2.31 Å. From it, that site's other neighbours are 1 S at 2.91 Å and 1 Pd at 3.23 Å. One N lies 0.15 Å inwards and 0.43 Å sideways from a site of S, with 2 S at 1.65 and 1.69 Å and 1 Pd at 2.07 Å. The sheet bends by 0.3 Å across the cell.", "largest_moments_μB": ["N 0.43", "S 0.12", "S 0.12", "Pd 0.09", "S 0.06"], "Bader_charges_e": ["S +0.36", "N -1.18"], "nearest_atoms": ["S -0.51 -0.18 -1.91", "N 0.51 0.18 -0.66", "S 1.21 -1.04 0.28", "Pd 0.78 2.16 -0.09", "Pd -2.25 -0.67 -0.46", "S -1.59 -2.80 -0.96", "Pd 3.43 -0.52 -0.09", "S 2.90 1.61 0.61", "S -1.40 2.79 -0.80", "S -2.60 1.51 0.32", "Pd 0.60 -3.24 -0.28"], "next_states_found": [{"higher_by_eV": {"HSE06": 0.15}, "net_spin_μB": 1, "structure": "One N lies 0.87 Å beyond the sheet's outer plane of atoms, with 1 S at 1.54 Å and 1 Pd at 1.97 Å. Of the host's atoms, these have drawn apart: Pd–S from 2.32 to 3.09 Å. The sheet bends by 0.5 Å across the cell."}, {"higher_by_eV": {"HSE06": 0.19}, "net_spin_μB": 1, "structure": "One N lies 0.56 Å beyond the sheet's outer plane of atoms, bridging two atoms, with 2 S at 1.65 and 1.69 Å. Of the host's atoms, these have drawn apart: S–S from 2.08 to 2.76 Å. The sheet bends by 0.5 Å across the cell."}]}, {"charge": -1, "method": "HSE06", "net_spin_μB": 0, "structure": "One N lies 0.70 Å beyond the sheet's outer plane of atoms, bridging two atoms, with 2 S at 1.62 and 1.66 Å. Of the host's atoms, these have drawn apart: S–S from 2.08 to 2.67 Å. The sheet bends by 0.6 Å across the cell.", "Bader_charges_e": ["N -1.34"], "charge_correction_eV": 0.75, "nearest_atoms": ["N 0.00 0.00 1.89", "S 1.13 -1.16 1.77", "S -0.50 0.43 0.36", "Pd -2.69 -0.13 0.56", "Pd 0.06 2.62 0.42", "S 2.24 1.95 1.00", "Pd 2.87 -0.28 0.51", "Pd 0.25 -3.00 0.63", "S -1.90 -2.24 0.00"], "next_states_found": [{"higher_by_eV": {"HSE06": 0.11}, "net_spin_μB": 0, "structure": "One S lies 1.03 Å outwards and 0.76 Å sideways from a site of S, with 1 N at 1.64 Å and 1 Pd at 2.28 Å. From it, that site's other neighbours are 1 S at 2.87 Å and 1 Pd at 3.22 Å. One N lies 0.06 Å outwards and 0.56 Å sideways from a site of S, with 2 S at 1.64 and 1.71 Å and 1 Pd at 2.07 Å. The sheet bends by 0.3 Å across the cell."}]}], "lowest_neutral_shapes_of_the_search": [{"method": "r²SCAN+rVV10, roughly, in the small cell", "above_the_lowest_eV": 0.0, "net_spin_μB": 1, "structure": "One S lies 1.08 Å outwards and 0.68 Å sideways from a site of S, with 1 N at 1.66 Å and 1 Pd at 2.32 Å. From it, that site's other neighbours are 1 S at 2.93 Å and 1 Pd at 3.25 Å. One N lies 0.13 Å inwards and 0.43 Å sideways from a site of S, with 2 S at 1.66 and 1.71 Å and 1 Pd at 2.08 Å. The sheet bends by 0.2 Å across the cell."}, {"method": "r²SCAN+rVV10, roughly, in the small cell", "above_the_lowest_eV": 0.07, "net_spin_μB": 1, "structure": "One N lies 0.90 Å beyond the sheet's outer plane of atoms, with 1 S at 1.54 Å and 1 Pd at 1.98 Å. Of the host's atoms, these have drawn apart: Pd–S from 2.33 to 3.08 Å. The sheet bends by 0.4 Å across the cell."}, {"method": "r²SCAN+rVV10, roughly, in the small cell", "above_the_lowest_eV": 0.18, "net_spin_μB": 1, "structure": "One N lies 0.52 Å beyond the sheet's outer plane of atoms, bridging two atoms, with 2 S at 1.66 and 1.70 Å. Of the host's atoms, these have drawn apart: S–S from 2.10 to 2.77 Å. The sheet bends by 0.4 Å across the cell."}, {"method": "r²SCAN+rVV10, roughly, in the small cell", "above_the_lowest_eV": 0.19, "net_spin_μB": 1, "structure": "One N lies 0.91 Å beyond the sheet's outer plane of atoms, with 1 S at 1.53 Å and 1 Pd at 1.97 Å. Of the host's atoms, these have drawn apart: Pd–S from 2.31 to 3.12 Å. The sheet bends by 0.5 Å across the cell."}], "run_times": ["r²SCAN+rVV10 single point in our DFT code (48 atoms): 17 s on 4 vCPUs (AMD EPYC).", "r²SCAN+rVV10 rough relaxations of the search, up to eight in turn, in our DFT code, 20 runs (49 atoms): 72 to 2,147 s each on 4 vCPUs (AMD EPYC 9755).", "relaxations with a learned potential, and not DFT (49 atoms): 6 s on one shared H100.", "r²SCAN+rVV10 single point in our DFT code, 5 runs (72 to 73 atoms): 37 to 146 s each on 16 vCPUs (AMD EPYC, AMD EPYC 9755, Intel Xeon, Intel Xeon Platinum 8488C).", "r²SCAN+rVV10 relaxation in our DFT code, 11 runs (73 atoms): 99 to 327 s each on 16 vCPUs (AMD EPYC 9755).", "HSE06 single point in our DFT code (72 atoms): 9 s on one H200.", "HSE06 relaxation in our DFT code, 10 runs (73 atoms): 13 to 22 s each on one H100.", "HSE06 search for a lower electronic state in our DFT code, 3 runs (73 atoms): 27 to 40 s each on one H100.", "r²SCAN+rVV10 search for a lower electronic state in our DFT code, 5 runs (73 atoms): 280 to 446 s each on 16 vCPUs (AMD EPYC 9755).", "screened hybrid single point in our DFT code (72 atoms): 21 s on one H200.", "screened hybrid single point with a search for a lower electronic state in our DFT code, 3 runs (73 atoms): 34 to 64 s each on one H100.", "rev-vdW-DF2 single point in our DFT code (72 atoms): 27 s on 16 vCPUs (Intel Xeon).", "rev-vdW-DF2 relaxation with a search for a lower electronic state in our DFT code, 3 runs (73 atoms): 91 to 242 s each on 16 vCPUs (AMD EPYC 9755).", "r²SCAN+rVV10 spin–orbit single point in our DFT code (72 atoms): 13 s on one H200.", "r²SCAN+rVV10 spin–orbit single point with a search for a lower electronic state in our DFT code, 3 runs (73 atoms): 14 to 22 s each on one H100."]}